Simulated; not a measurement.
{"material": "amorphous SiO₂/largely crystalline HfO₂ with an oxide layer of 50% Ho and 50% Lu", "family": "dipole layers between amorphous silica and largely crystalline hafnia", "design": {"dopant": "Lu", "codopant": "Ho", "share": 50}, "added_cations_1e14_per_cm2": {"Ho": 3.63, "Lu": 3.63}, "method": "Learned potentials made this structure. NEP89 quenched the two films, and PET-MAD relaxed them, and then, with every mass set to 25 u, melted the middle of the stack at 5000 K, held it at 3200 K for 4.5 ps, cooled it to 1400 K in 9 ps and then to 100 K, and relaxed it. r²SCAN in our DFT code at 500 eV (PAW, Γ point, dipole correction) then relaxed it for up to 12 steps, towards 0.12 eV/Å. Atoms tagged 0 stayed where the potentials put them, and those tagged 2 moved as one body. The undoped stacks' and crystalline oxides' values were calculated beforehand in our DFT code, with the same PAW files. A threshold shift is the vacuum step of a blank, which is the same stack with a layer of HfO₂, less this stack's. The learned potential is poor for open 4f shells, so it melted Y in place of Ho, and only the DFT relaxation tells the two apart. There Ho is trivalent, with its 4f electrons held in the core, so their levels are left out of the gap.", "check_against_measurements": "This method missed its check: for six elements, differences between mean shifts were 0.32 V off, where 0.25 was allowed and predicting no change gives 0.44. That supports a large change's direction, and not its size. The other quantities are unchecked. No measured shift was compared for Ho. No measured shift was compared for Lu.", "limits": "There is no silicon channel, gate metal or fixed charge, and the layer was put at the interface by hand. The potentials have no explicit long-range electrostatics. PET-MAD's energies favour large dipoles more than r²SCAN's do, so it probably exaggerates differences between layers. The slab's free faces can set its gap. The melt's height is fixed by an assumed volume for each oxide, which the added thickness mostly repeats.", "note": "This is one small glass. Its step scatters from glass to glass by 0.6 to 1.2 V, depending on the layer, so only the mean of many is a prediction. A state's shares are as our DFT code divides it among the atoms, and another division would give other shares.", "caution": "Some of these results are doubtful; see the notes after them.", "zero_of_the_shifts": "The blank only adds HfO₂ to HfO₂, which should shift nothing, yet its vacuum step lies 0.26 ± 0.05 V from that of the stack with no layer, for an unknown cause. So the zero of these shifts is unsure by about that much, and those from the blank were mostly more negative than the measured ones. This layer's mean shift is negative from the blank and positive from the stack with no layer, so the calculation doesn't show which way it moves a threshold.", "threshold_shift_of_all_cells_V": {"mean": -0.219, "standard_error": 0.072, "cells": 128, "mean_from_the_stack_with_no_layer": 0.046}, "r2SCAN": {"vacuum_step_hafnia_less_silica_eV": -1.367, "slab_gap_eV": 4.331, "highest_filled_state_shares": {"Si": 0.0, "O": 0.89, "Hf": 0.01, "Ho": 0.06, "Lu": 0.05}, "lowest_empty_state_shares": {"Si": 0.0, "O": 0.45, "Hf": 0.53, "Ho": 0.0, "Lu": 0.01}, "threshold_shift_V": -0.173, "largest_force_left_eV_per_angstrom": 0.057, "dopants": {"Ho": {"effective_coordination_number": 5.18, "oxygen_bond_angstrom": 2.249, "share_of_its_oxygens_on_Si": 0.22, "share_of_its_oxygens_on_Hf": 0.67}, "Lu": {"effective_coordination_number": 5.29, "oxygen_bond_angstrom": 2.188, "share_of_its_oxygens_on_Si": 0.11, "share_of_its_oxygens_on_Hf": 0.72}}, "Si_O_Si_bridges": 47, "oxygens_on_one_Si": 3, "O_O_bonds": 0}, "structure_from_the_learned_potentials": {"cell_angstrom": [10.5, 10.5, 30.0], "elements": "Si O Si O O O O Si Si Si O Si Si O O O O O Si O O O Si Si O O Si O O Si Si O Si O O O O O Si O O Si O O O O O Si Si O O O O Si Si O O O O O O Si Si O O O O Si O Si O O O Hf Hf O Hf Hf O Hf Hf O O O O O O O O O Hf Hf Hf O O O O O O O Hf Hf Hf Hf O O O O Hf O O O Hf O O Hf O O O O O Hf O O O O O Hf O O O O Hf O Hf Hf Hf Hf O O O O O Hf O O Ho O O O Lu O O Lu O O O Lu Lu O Ho Ho O Ho", "tags": "11111001000011011001110101010110000100111000010100101100000111001011101122211121121121111122211112121112121211111212221211212212111211111211122111111111111111111111", "positions_angstrom": [[6.227, 6.398, 9.981], [0.716, 7.539, 13.943], [1.522, 4.075, 10.855], [5.245, 0.579, 15.47], [7.042, 0.275, 9.881], [4.228, 0.771, 6.336], [3.615, 0.023, 8.691], [0.524, 6.644, 10.383], [8.544, 1.323, 6.452], [1.654, 8.799, 6.957], [7.317, 7.693, 6.434], [6.32, 3.353, 6.489], [7.556, 5.705, 12.827], [7.415, 2.933, 10.504], [10.498, 6.438, 8.878], [7.07, 5.966, 11.359], [10.219, 7.675, 11.322], [3.289, 8.769, 6.788], [4.272, 9.977, 7.306], [6.533, 8.124, 10.243], [1.307, 0.561, 13.162], [6.466, 5.617, 14.01], [1.027, 1.058, 6.168], [6.061, 3.2, 9.519], [3.034, 5.487, 8.353], [4.905, 2.248, 10.189], [7.544, 6.204, 7.076], [2.083, 7.059, 10.284], [8.376, 9.32, 8.317], [4.92, 1.372, 11.512], [7.554, 2.633, 12.083], [3.107, 3.1, 7.463], [0.102, 6.146, 7.298], [7.594, 2.522, 5.904], [7.888, 10.376, 6.037], [7.396, 9.69, 12.148], [9.104, 5.886, 6.769], [1.35, 9.315, 8.498], [1.91, 1.335, 11.939], [9.5, 0.026, 10.528], [0.404, 5.207, 11.174], [2.081, 4.222, 7.998], [1.308, 1.248, 7.773], [0.946, 4.78, 6.99], [2.177, 1.953, 5.39], [1.327, 2.848, 11.866], [8.712, 1.345, 8.097], [6.427, 9.568, 10.82], [7.343, 9.203, 7.037], [6.665, 4.953, 6.496], [5.034, 10.274, 11.33], [1.139, 9.95, 5.91], [3.544, 1.6, 12.389], [3.279, 6.011, 9.898], [8.544, 0.18, 9.221], [5.803, 9.532, 7.428], [6.145, 2.661, 7.967], [0.892, 7.412, 6.648], [7.179, 6.339, 8.655], [7.958, 3.991, 12.975], [1.336, 3.615, 9.313], [8.852, 10.401, 12.038], [2.012, 0.276, 8.885], [4.918, 3.121, 5.652], [3.008, 4.744, 10.933], [10.025, 1.533, 5.808], [1.856, 0.712, 10.439], [10.022, 7.799, 12.936], [5.692, 4.722, 9.677], [3.613, 2.255, 6.162], [4.626, 6.81, 10.105], [9.66, 9.444, 13.078], [1.995, 9.661, 22.762], [9.001, 7.99, 23.892], [0.262, 5.553, 22.283], [0.285, 6.282, 20.227], [9.004, 2.659, 21.65], [9.112, 2.606, 17.721], [9.011, 4.564, 22.789], [7.381, 3.937, 15.295], [5.441, 7.847, 20.077], [7.252, 6.745, 24.02], [3.759, 6.328, 20.309], [7.253, 3.649, 21.189], [5.5, 1.598, 23.466], [7.34, 0.983, 17.64], [0.079, 6.462, 16.568], [5.224, 4.252, 18.559], [2.161, 4.28, 18.495], [5.556, 1.67, 19.753], [3.742, 0.262, 23.299], [7.244, 0.262, 23.31], [5.499, 7.998, 23.885], [5.304, 9.739, 18.745], [3.76, 3.641, 21.244], [7.124, 8.925, 20.492], [5.532, 3.327, 15.465], [3.754, 9.184, 24.602], [0.258, 8.871, 20.566], [9.002, 1.594, 23.482], [0.262, 0.24, 19.571], [1.865, 2.426, 17.603], [3.715, 0.324, 19.654], [3.762, 5.557, 22.282], [3.773, 8.907, 20.593], [2.001, 1.598, 23.464], [9.181, 4.425, 18.818], [1.99, 7.091, 22.085], [3.75, 5.563, 18.323], [3.719, 1.143, 21.5], [3.622, 5.74, 16.345], [3.68, 1.297, 17.792], [2.002, 2.675, 21.664], [5.512, 4.57, 22.779], [0.248, 3.62, 17.06], [0.241, 0.26, 23.309], [5.492, 7.09, 22.079], [3.752, 6.743, 24.022], [2.33, 2.003, 15.647], [0.247, 9.18, 24.61], [1.923, 1.787, 19.673], [7.225, 0.267, 19.56], [7.241, 9.183, 24.61], [6.997, 8.448, 16.039], [2.011, 4.568, 22.78], [0.252, 6.739, 24.029], [7.212, 6.353, 20.385], [7.267, 5.554, 22.282], [0.261, 3.633, 21.257], [0.253, 1.124, 17.597], [8.753, 6.745, 13.317], [5.501, 9.663, 22.75], [8.833, 7.576, 16.4], [0.213, 1.068, 21.466], [0.375, 5.397, 18.271], [8.944, 7.954, 20.188], [5.511, 2.676, 21.665], [1.998, 7.993, 23.89], [2.019, 9.503, 16.147], [7.365, 3.542, 17.309], [7.333, 1.088, 21.477], [9.005, 7.087, 22.084], [8.995, 9.657, 22.764], [2.001, 7.892, 20.125], [5.452, 6.914, 18.228], [8.997, 9.789, 19.12], [7.49, 0.066, 15.671], [2.034, 9.772, 19.052], [8.734, 7.182, 18.344], [8.624, 1.466, 12.514], [5.574, 2.393, 17.663], [7.686, 5.767, 16.257], [8.544, 2.24, 15.508], [4.119, 2.059, 14.549], [4.097, 8.182, 15.35], [9.006, 1.813, 19.629], [9.432, 9.447, 15.897], [4.066, 9.785, 16.654], [7.238, 5.356, 18.498], [6.046, 2.048, 12.567], [5.548, 6.761, 15.738], [2.031, 7.347, 15.724], [2.072, 6.984, 18.304], [0.657, 0.259, 15.225]]}, "structure_after_r2SCAN": {"cell_angstrom": [10.5, 10.5, 30.0], "elements": "Si O Si O O O O Si Si Si O Si Si O O O O O Si O O O Si Si O O Si O O Si Si O Si O O O O O Si O O Si O O O O O Si Si O O O O Si Si O O O O O O Si Si O O O O Si O Si O O O Hf Hf O Hf Hf O Hf Hf O O O O O O O O O Hf Hf Hf O O O O O O O Hf Hf Hf Hf O O O O Hf O O O Hf O O Hf O O O O O Hf O O O O O Hf O O O O Hf O Hf Hf Hf Hf O O O O O Hf O O Ho O O O Lu O O Lu O O O Lu Lu O Ho Ho O Ho", "tags": "11111001000011011001110101010110000100111000010100101100000111001011101122211121121121111122211112121112121211111212221211212212111211111211122111111111111111111111", "positions_angstrom": [[6.203, 6.407, 9.962], [0.537, 7.395, 13.801], [1.497, 4.062, 10.854], [4.756, 0.405, 15.33], [7.065, 0.288, 9.915], [4.228, 0.771, 6.336], [3.615, 0.023, 8.691], [0.456, 6.617, 10.402], [8.544, 1.323, 6.452], [1.654, 8.799, 6.957], [7.317, 7.693, 6.434], [6.32, 3.353, 6.489], [7.405, 5.67, 12.785], [7.485, 2.982, 10.43], [10.498, 6.438, 8.878], [7.121, 5.994, 11.285], [9.999, 7.583, 11.279], [3.289, 8.769, 6.788], [4.272, 9.977, 7.306], [6.488, 8.15, 10.248], [1.548, 0.568, 13.218], [6.122, 5.465, 13.735], [1.027, 1.058, 6.168], [6.094, 3.227, 9.503], [3.034, 5.487, 8.353], [4.966, 2.256, 10.172], [7.544, 6.204, 7.076], [2.019, 7.047, 10.33], [8.376, 9.32, 8.317], [4.997, 1.419, 11.516], [7.644, 2.66, 12.001], [3.107, 3.1, 7.463], [0.102, 6.146, 7.298], [7.594, 2.522, 5.904], [7.888, 10.376, 6.037], [7.436, 9.708, 12.169], [9.104, 5.886, 6.769], [1.35, 9.315, 8.498], [1.949, 1.333, 11.894], [9.536, -0.017, 10.484], [0.363, 5.172, 11.178], [2.081, 4.222, 7.998], [1.308, 1.248, 7.773], [0.946, 4.78, 6.99], [2.177, 1.953, 5.39], [1.302, 2.821, 11.857], [8.712, 1.345, 8.097], [6.431, 9.582, 10.848], [7.343, 9.203, 7.037], [6.665, 4.953, 6.496], [5.065, 10.308, 11.386], [1.139, 9.95, 5.91], [3.571, 1.692, 12.271], [3.237, 6.022, 9.91], [8.544, 0.18, 9.221], [5.803, 9.532, 7.428], [6.145, 2.661, 7.967], [0.892, 7.412, 6.648], [7.179, 6.339, 8.655], [7.941, 4.017, 12.926], [1.338, 3.606, 9.309], [8.883, 10.432, 11.986], [2.012, 0.276, 8.885], [4.918, 3.121, 5.652], [2.975, 4.748, 10.941], [10.025, 1.533, 5.808], [1.824, 0.687, 10.431], [9.827, 7.762, 12.885], [5.68, 4.736, 9.665], [3.613, 2.255, 6.162], [4.594, 6.809, 10.113], [9.73, 9.474, 13.005], [1.396, 9.401, 22.496], [8.402, 7.729, 23.626], [-0.337, 5.293, 22.018], [-0.296, 6.017, 19.966], [8.404, 2.399, 21.394], [8.503, 2.343, 17.479], [8.411, 4.303, 22.523], [6.778, 3.667, 15.027], [4.86, 7.59, 19.819], [6.652, 6.484, 23.754], [3.176, 6.075, 20.048], [6.653, 3.39, 20.936], [4.9, 1.337, 23.2], [6.79, 0.712, 17.386], [-0.462, 6.222, 16.285], [4.637, 3.982, 18.282], [1.554, 4.069, 18.261], [4.968, 1.413, 19.489], [3.143, 0.002, 23.033], [6.644, 0.001, 23.044], [4.899, 7.738, 23.619], [4.748, 9.484, 18.513], [3.159, 3.387, 20.983], [6.536, 8.666, 20.249], [4.893, 3.156, 15.191], [3.154, 8.924, 24.336], [-0.354, 8.598, 20.318], [8.402, 1.333, 23.216], [-0.356, -0.039, 19.327], [1.244, 2.201, 17.448], [3.109, 0.071, 19.403], [3.162, 5.296, 22.016], [3.191, 8.657, 20.332], [1.401, 1.337, 23.198], [8.564, 4.154, 18.582], [1.391, 6.83, 21.819], [3.182, 5.295, 18.081], [3.13, 0.89, 21.239], [3.097, 5.504, 16.108], [3.083, 1.034, 17.536], [1.405, 2.421, 21.421], [4.913, 4.31, 22.513], [-0.37, 3.376, 16.854], [-0.359, -0.001, 23.043], [4.893, 6.83, 21.814], [3.152, 6.482, 23.757], [1.618, 1.838, 15.53], [-0.352, 8.919, 24.344], [1.333, 1.522, 19.454], [6.637, -0.001, 19.313], [6.642, 8.922, 24.344], [6.439, 8.213, 15.807], [1.412, 4.307, 22.514], [-0.347, 6.478, 23.763], [6.617, 6.101, 20.114], [6.667, 5.294, 22.016], [-0.338, 3.37, 21.005], [-0.347, 0.857, 17.36], [8.482, 6.822, 13.406], [4.901, 9.402, 22.484], [8.295, 7.313, 16.083], [-0.397, 0.804, 21.207], [-0.26, 5.162, 18.001], [8.347, 7.676, 19.91], [4.912, 2.415, 21.402], [1.398, 7.733, 23.624], [1.611, 9.296, 16.017], [6.768, 3.283, 17.029], [6.73, 0.828, 21.218], [8.405, 6.826, 21.818], [8.396, 9.397, 22.498], [1.406, 7.641, 19.867], [4.865, 6.679, 17.953], [8.396, 9.508, 18.859], [6.998, -0.173, 15.417], [1.421, 9.519, 18.847], [8.22, 6.897, 18.057], [8.751, 1.516, 12.389], [4.998, 2.098, 17.385], [7.121, 5.513, 16.019], [7.911, 1.97, 15.239], [3.403, 1.774, 14.477], [3.617, 7.932, 15.099], [8.406, 1.539, 19.382], [8.925, 9.186, 15.604], [3.703, 9.472, 16.453], [6.648, 5.107, 18.212], [6.178, 2.045, 12.509], [5.013, 6.478, 15.464], [1.583, 7.121, 15.641], [1.505, 6.754, 18.038], [0.265, -0.003, 15.069]]}, "notes_on_the_results": {"known_limit": "Where our DFT code holds a lanthanide's 4f shell in the core, it uses pslibrary's PAW files with an added f projector. That projector was set by agreement with VASP, so a repeat in VASP isn't wholly independent. "}, "run_times": ["melt and quench of 2 cells with the learned potential PET-MAD, 64 runs (164 atoms): 3,390 to 8,119 s each on 4 vCPUs (AMD EPYC).", "r²SCAN relaxation in our DFT code, 128 runs (164 atoms): 139 to 1,400 s each on 16 vCPUs (AMD EPYC, Intel Xeon).", "HSE06 single point in our DFT code, 4 runs (164 atoms): 642 to 1,086 s each on 16 vCPUs (AMD EPYC, Intel Xeon)."]}